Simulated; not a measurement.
{"series": "A molecule breaks one of a surface atom's bonds (the proton's relay: none; the surface: amorphous SiO₂ with 1.4 free OH per nm²; the site: 2; the bond: to *O (a back bond); the atom's end groups: F₃; the atom's bonds to the solid: 1; the earlier steps: 2 × HF)", "what_changes": "the etchant", "about": "These values are gathered from the members' own records, and the series may have further members that aren't given here. A pair of members is compared in the methods that have both. The methods disagree on it if two put it in opposite orders, each by more than any stated margin, and it's otherwise too close to tell if one is within that margin. Signs are counted likewise. A percentage is null where the mean size is within the margin. Agreement between methods doesn't show that they're right.", "quantities": [{"quantity": "the barrier from the lowest earlier minimum on the surface to the saddle, in eV", "methods_and_checks": ["Plane-wave PAW DFT on slabs in VASP 6.6.1, with no zero-point terms. A learned potential proposed the structures, r²SCAN+rVV10 converged them, and any other method is a single point on those. Where 17 saddles from the same search were set against experiments, mostly for small molecules on silicon and metals, r²SCAN+rVV10's energy from the gas was off by 0.38 eV on average (70% of their mean size), and too low in 16. Against seven measured activation energies of eliminations from silanes, halodisilanes and germanes in the gas, r²SCAN+rVV10 with zero-point terms was off by 0.18 eV on average (8%), and missed our mark on the changes between like reactions (0.28 eV off, or about 100% of their mean size). On those molecules ωB97M-V (7%) and CCSD(T) (5%) met our marks. The highest step of one atom's removal didn't predict the measured activation energies of eight whole etches of Si and SiO₂, and missed our mark. Three of those, all by halogens or their atoms, had a stage for which no path to a stable product was found, and the other five were off by 0.8 eV on average (about 80%). These checks, and any counts of repeated searches, are from calculations in our DFT code, another code. The quickest 26 of 28 steps that were searched afresh in both codes had the same sort of outcome, though in one a search found only a part of the path. Their r²SCAN+rVV10 barriers and other energies differed by a mean 0.018 eV (under 2%), and by at most 0.05 eV but for two reaction energies (0.13 and 0.28 eV), whose searches probably found different products. The other 2 weren't compared. RPBE has no dispersion term, so can put a state that dispersion binds, as it does a large adsorbed molecule, far too high. The methods' agreement is therefore also counted without it. A value “on a cluster” is a hybrid's on the slab, corrected to the named method on a cluster that is cut from it, and so isn't independent of that hybrid's."]}, {"quantity": "the largest rise on the whole way from the reactants to the products, any desorption included, in eV", "methods_and_checks": ["Plane-wave PAW DFT on slabs in VASP 6.6.1, with no zero-point terms. A learned potential proposed the structures, r²SCAN+rVV10 converged them, and any other method is a single point on those. Where 17 saddles from the same search were set against experiments, mostly for small molecules on silicon and metals, r²SCAN+rVV10's energy from the gas was off by 0.38 eV on average (70% of their mean size), and too low in 16. Against seven measured activation energies of eliminations from silanes, halodisilanes and germanes in the gas, r²SCAN+rVV10 with zero-point terms was off by 0.18 eV on average (8%), and missed our mark on the changes between like reactions (0.28 eV off, or about 100% of their mean size). On those molecules ωB97M-V (7%) and CCSD(T) (5%) met our marks. The highest step of one atom's removal didn't predict the measured activation energies of eight whole etches of Si and SiO₂, and missed our mark. Three of those, all by halogens or their atoms, had a stage for which no path to a stable product was found, and the other five were off by 0.8 eV on average (about 80%). These checks, and any counts of repeated searches, are from calculations in our DFT code, another code. The quickest 26 of 28 steps that were searched afresh in both codes had the same sort of outcome, though in one a search found only a part of the path. Their r²SCAN+rVV10 barriers and other energies differed by a mean 0.018 eV (under 2%), and by at most 0.05 eV but for two reaction energies (0.13 and 0.28 eV), whose searches probably found different products. The other 2 weren't compared. RPBE has no dispersion term, so can put a state that dispersion binds, as it does a large adsorbed molecule, far too high. The methods' agreement is therefore also counted without it. A value “on a cluster” is a hybrid's on the slab, corrected to the named method on a cluster that is cut from it, and so isn't independent of that hybrid's."]}, {"quantity": "the saddle's energy from the gas, in eV", "methods_and_checks": ["Plane-wave PAW DFT on slabs in VASP 6.6.1, with no zero-point terms. A learned potential proposed the structures, r²SCAN+rVV10 converged them, and any other method is a single point on those. Where 17 saddles from the same search were set against experiments, mostly for small molecules on silicon and metals, r²SCAN+rVV10's energy from the gas was off by 0.38 eV on average (70% of their mean size), and too low in 16. Against seven measured activation energies of eliminations from silanes, halodisilanes and germanes in the gas, r²SCAN+rVV10 with zero-point terms was off by 0.18 eV on average (8%), and missed our mark on the changes between like reactions (0.28 eV off, or about 100% of their mean size). On those molecules ωB97M-V (7%) and CCSD(T) (5%) met our marks. The highest step of one atom's removal didn't predict the measured activation energies of eight whole etches of Si and SiO₂, and missed our mark. Three of those, all by halogens or their atoms, had a stage for which no path to a stable product was found, and the other five were off by 0.8 eV on average (about 80%). These checks, and any counts of repeated searches, are from calculations in our DFT code, another code. The quickest 26 of 28 steps that were searched afresh in both codes had the same sort of outcome, though in one a search found only a part of the path. Their r²SCAN+rVV10 barriers and other energies differed by a mean 0.018 eV (under 2%), and by at most 0.05 eV but for two reaction energies (0.13 and 0.28 eV), whose searches probably found different products. The other 2 weren't compared. RPBE has no dispersion term, so can put a state that dispersion binds, as it does a large adsorbed molecule, far too high. The methods' agreement is therefore also counted without it. A value “on a cluster” is a hybrid's on the slab, corrected to the named method on a cluster that is cut from it, and so isn't independent of that hybrid's."], "agreement": {"margin": 0.03, "all methods but CCSD(T) on a cluster and RPBE and ωB97M-V on a cluster": {"on_each_pair's_order": {"agree": 3, "disagree": 0}}, "all methods": {"on_each_pair's_order": {"agree": 2, "disagree": 1}}, "HSE06-D3(BJ) against r²SCAN+rVV10": {"on_each_pair's_order": {"agree": 3, "disagree": 0}, "mean_difference": 0.17, "mean_absolute_difference_as_percent_of_the_mean_size": 27.7}, "rev-vdW-DF2 against r²SCAN+rVV10": {"on_each_pair's_order": {"agree": 3, "disagree": 0}, "mean_difference": 0.03, "mean_absolute_difference_as_percent_of_the_mean_size": 4.9}, "RPBE against r²SCAN+rVV10": {"on_each_pair's_order": {"agree": 2, "disagree": 1}, "mean_difference": 0.707, "mean_absolute_difference_as_percent_of_the_mean_size": 115.2}, "ωB97M-V on a cluster against r²SCAN+rVV10": {"on_each_pair's_order": {"agree": 3, "disagree": 0}, "mean_difference": 0.22, "mean_absolute_difference_as_percent_of_the_mean_size": 35.9}}}, {"quantity": "the adsorption energy, in eV"}, {"quantity": "the reaction energy, in eV", "methods_and_checks": ["Plane-wave PAW DFT on slabs in VASP 6.6.1, with no zero-point terms. A learned potential proposed the structures, r²SCAN+rVV10 converged them, and any other method is a single point on those. Where 17 saddles from the same search were set against experiments, mostly for small molecules on silicon and metals, r²SCAN+rVV10's energy from the gas was off by 0.38 eV on average (70% of their mean size), and too low in 16. Against seven measured activation energies of eliminations from silanes, halodisilanes and germanes in the gas, r²SCAN+rVV10 with zero-point terms was off by 0.18 eV on average (8%), and missed our mark on the changes between like reactions (0.28 eV off, or about 100% of their mean size). On those molecules ωB97M-V (7%) and CCSD(T) (5%) met our marks. The highest step of one atom's removal didn't predict the measured activation energies of eight whole etches of Si and SiO₂, and missed our mark. Three of those, all by halogens or their atoms, had a stage for which no path to a stable product was found, and the other five were off by 0.8 eV on average (about 80%). These checks, and any counts of repeated searches, are from calculations in our DFT code, another code. The quickest 26 of 28 steps that were searched afresh in both codes had the same sort of outcome, though in one a search found only a part of the path. Their r²SCAN+rVV10 barriers and other energies differed by a mean 0.018 eV (under 2%), and by at most 0.05 eV but for two reaction energies (0.13 and 0.28 eV), whose searches probably found different products. The other 2 weren't compared. RPBE has no dispersion term, so can put a state that dispersion binds, as it does a large adsorbed molecule, far too high. The methods' agreement is therefore also counted without it. A value “on a cluster” is a hybrid's on the slab, corrected to the named method on a cluster that is cut from it, and so isn't independent of that hybrid's."], "agreement": {"margin": 0.03, "all methods but RPBE": {"on_each_pair's_order": {"agree": 6, "disagree": 0}}, "all methods": {"on_each_pair's_order": {"agree": 6, "disagree": 0}}, "HSE06-D3(BJ) against r²SCAN+rVV10": {"on_each_pair's_order": {"agree": 6, "disagree": 0}, "mean_difference": 0.055, "mean_absolute_difference_as_percent_of_the_mean_size": 10.1}, "rev-vdW-DF2 against r²SCAN+rVV10": {"on_each_pair's_order": {"agree": 6, "disagree": 0}, "mean_difference": -0.07, "mean_absolute_difference_as_percent_of_the_mean_size": 12.8}, "RPBE against r²SCAN+rVV10": {"on_each_pair's_order": {"agree": 6, "disagree": 0}, "mean_difference": -0.322, "mean_absolute_difference_as_percent_of_the_mean_size": 59.2}}}]}